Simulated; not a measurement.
{"formula": "Ta2C", "space_group": "P-3m1", "property": "relaxed structure and ground state", "method": {"name": "optB86b-vdW", "program": "VASP 6.6.1", "in_general": "The crystal is relaxed with density functional theory in VASP, a plane-wave PAW code, using optB86b-vdW, a nonlocal van der Waals functional, with spin. DFT starts from a learned potential's guess (PET-MAD or PET-OMat) where that lies near the starting structure, and from the starting structure too where the guess goes far. A few collinear magnetic orders are tried wherever a moment survives, and the relaxation keeps the starting symmetry unless such an order lowers it. All this is at 0 K, for perfectly ordered crystals, without zero-point energy, spin–orbit coupling or a Hubbard U. VASP gives the energies, forces and stresses, and our own optimiser moves the atoms and the cell, with the stress corrected for the finite cutoff."}, "values": {"volume_Å3_per_atom": 13.77, "density_g_per_cm3": 15.03, "formation_energy_eV_per_atom": -0.649, "band_gap_eV": 0.0, "magnetic_order": "none"}, "structure": {"cell": {"a": 3.108, "c": 4.939}, "sites": [["Ta", "2d", "1/3", "2/3", 0.2543], ["C", "1a", 0, 0, 0]], "relaxed_in": "optB86b-vdW", "starting_structure": "a measured one from the Crystallography Open Database", "before_relaxation": {"space_group": "P-3m1", "cell": {"a": 3.106, "c": 4.946}, "sites": [["Ta", "2d", "1/3", "2/3", 0.252], ["C", "1a", 0, 0, 0]]}}, "measured": ["Measured at an unlisted temperature: a = 3.106 Å and c = 4.946 Å (Zeitschrift für Kristallographie - New Crystal Structures 216, 329, 2001; COD 8101059). The relaxed volume is the same. In the measured cell, the relaxed fractional coordinates put every atom within 0.02 Å of its measured place."], "notes_on_the_results": {"notes": ["Relaxed Ta₂C: space group P-3m1, 3 atoms in the primitive cell, 13.77 Å³ per atom, 15.03 g/cm³", "Neighbours: Ta has 3 C at 2.19 Å and 12 Ta (3 at 3.02, 3 at 3.09 and 6 at 3.11 Å). C has 6 Ta at 2.19 Å [CTa₆ octahedron].", "Formation energy: −0.649 eV per atom, from bcc Ta (space group Im-3m) and graphite (space group P6_3/mmc).", "Magnetism: no moments. No lower state came from starting with parallel spins.", "Band gap (optB86b-vdW): none, so it is a metal. Its electrons could fill whole bands, but these overlap the next by at least 0.78 eV. The density of states at the Fermi level, averaged over about 0.1 eV, is 0.22 per eV per atom."]}, "run_times": {"this_calculation": ["VASP, optB86b-vdW single point, 3 runs (3 atoms, light settings): from 16 s (144 k-points, spin-polarised) to 30 s (700 k-points, spin-polarised) on 16 vCPUs (AMD EPYC), summing to 65 s.", "The learned potential PET-OMat, finite-difference Hessian to precondition DFT's relaxation, 2 runs (3 atoms): 7 to 9 s each on 4 vCPUs.", "VASP, optB86b-vdW relaxation, 2 runs (3 atoms): 55 s (450 k-points, 4 steps) and 2.7 min (3,179 k-points, 3 steps) on 16 vCPUs.", "VASP, optB86b-vdW single point with band energies (3 atoms, 1,352 k-points, bands at 349 k-points): 45 s on 16 vCPUs (AMD EPYC).", "Together these used 88 vCPU-minutes."]}}